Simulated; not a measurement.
{"film": "amorphous Si₄O₅N₂", "guest": "Re", "charge": "0", "method": "Plane-wave PAW DFT in our DFT code, at Γ, in fixed periodic cells with one added atom of the guest. Many starts were proposed by a learned potential, and r²SCAN found every structure here, with a cutoff of 330 eV, coarse grids and a held total spin. Energies are single points at those structures, with a free spin and the program's search for lower electronic states, in r²SCAN, r²SCAN+rVV10 and PBEsol at 570 eV, and in HSE06 and DD-PBE0 at 510 eV. (The cutoffs are smooth, and the program's warnings quote their upper ends, 10% higher.) Another method may prefer another site, spin or path than r²SCAN's. DD-PBE0 is PBE0 with 1/ε∞ of exact exchange, here 0.39. A full shell with a wide gap was tested for a magnetic state only in r²SCAN. There is no spin–orbit coupling, and no thermal or zero-point term. A cell's highest filled and lowest empty Kohn–Sham levels are given where they lie at the guest, shifted for its images, which can put them outside the gap.", "cells": "The film is modelled by 6 periodic cells, with no surface, which were chosen from 32 for a low energy, a wide gap and few dangling bonds. First learned NEP potentials quenched them from the melt at a median rate of about 4 K/ps and a chosen density, with springs against gas molecules, and the learned PET-MAD-S 1.6 annealed those. r²SCAN, in an earlier build of our DFT code, then aged each by keeping whichever of over 100 local disturbances lowered it, and r²SCAN+rVV10 relaxed it to zero stress. This record uses 2 of them.", "check_against_measurements": "This film and charge haven't been checked. In the method's main check, which it missed, singly charged ions' barriers in SiO₂ and As₂Se₃ were about a quarter too low. Six looser comparisons were from 56% too low to 31% too high, and four disputed or doubtful measurements were missed by factors of 2 to 9.", "known_errors": "Cells' barriers scatter by a median 21% of their mean. A missed chain leaves a barrier too high, and a missed site too low. Searched twice as hard from another seed, 11 barriers under 2.8 eV moved by a mean of 7% (37% at worst). Higher ones are usually too high: 11 moved by a mean of 12% (39% at worst), mostly downwards. The RPA, at r²SCAN's structures, differed from 113 full shells' barriers by a mean of 4%, and VASP's r²SCAN from 14 barriers by 1%. In cells four times as large, 9 barriers at charge +1 moved by a mean of 1.4%, and 3 other saddles weren't found again. Real films have rarer and deeper traps, and other defects, than a few small cells do.", "film_alone": {"atoms_in_a_cell": {"N": 20, "O": 50, "Si": 40}, "density_g_per_cm3": 2.5, "r²SCAN_permittivity_at_Γ_as_a_median_of_three_cells": {"static": 4.71, "optical": 2.55}, "gap_at_Γ_eV": {"r²SCAN": 4.7, "r²SCAN+rVV10": 4.6, "PBEsol": 4.09, "HSE06": 5.65, "DD-PBE0": 7.7}}, "definitions": "A cell's barrier is the highest top on the lowest chain of hops found that takes the guest from its lowest site to a site at least 10 Å away, and counts from the lowest site. The search, in r²SCAN, pulled the guest from the low sites in many directions, ran elastic bands between some of them, converged the saddles that mattered, and relaxed to both sides of each. The other methods were run only at the first site and r²SCAN's one or two highest tops, so they can miss their own highest. It's that atom's own barrier, with no field and no other defect. The charge is the whole cell's, and the barrier has no correction for its images. The film's strain energy is that of its atoms as they stand, with the guest taken away, over the untouched film. Its lasting change compares the last site with the first, each emptied and relaxed. Two of the film's atoms count as bonded up to 0.33 Å over their covalent radii's sum, unless both are Si, Ge, B or P and they share two or more N, O or C neighbours. A bond is listed as broken or made only if their distance also changes by over 0.5 Å, and a metal's contacts with metals, Si or Ge aren't listed.", "this_charge's_mean_energy_over_the_stablest_at_mid-gap_eV": {"r²SCAN": 0.0, "HSE06": 0.0}, "methods_spread_percent_of_r²SCAN's": 13, "methods_agree_on_the_cells'_order": true, "rates": {"about": "log₁₀ of the rate a second of such a move, from each method's mean barrier, with an assumed prefactor of 10¹³ a second, no field, and the film and the charge unchanged. An error of 0.2 eV is 1.5 powers of ten at 400 °C.", "100 °C": {"r²SCAN": -38.6, "r²SCAN+rVV10": -38.1, "PBEsol": -34.3, "HSE06": -39.1, "DD-PBE0": -41.2, "r²SCAN's_slowest_and_fastest_cells": [-46.8, -30.3]}, "400 °C": {"r²SCAN": -15.6, "r²SCAN+rVV10": -15.3, "PBEsol": -13.2, "HSE06": -15.9, "DD-PBE0": -17.0, "r²SCAN's_slowest_and_fastest_cells": [-20.2, -11.0]}}, "by_cell": {"cell 1": {"search": "14 paths that a learned potential proposed, 235 pulls (48 of them drawing together atoms of the film that had lost a bond) and 17 bands met 123 sites and 40 converged saddles, in 12,914 force calls, of which the last 7,520 gained little or nothing.", "r²SCAN": {"lowest_site": {"film's_bonds_changed": {"broken": {"Si–N": 1}}, "neighbours_Å": "N 1.99, Si 2.30, N 2.37", "guest's_Bader_charge_e": 0.19, "cell's_moment_μB": 3.0, "guest's_Hirshfeld_moment_μB": 2.57, "highest_filled_level": {"over_the_film's_valence_edge_eV": 2.58, "share_on_the_guest": 0.76}, "lowest_empty_level": {"over_the_film's_valence_edge_eV": 4.2, "share_on_the_guest": 0.68}, "film's_strain_energy_eV": 3.6, "atoms_within_3.6_Å_of_the_guest_xyz": "N -0.73 0.43 1.80; Si -1.68 -1.56 0.22; N 0.21 -0.56 -2.30; Si -2.46 0.28 1.98; O -3.02 -0.67 0.78; N -1.89 -2.36 -1.31; Si -0.54 0.82 -3.16; Si -0.67 -2.14 -2.44; Si 1.71 -1.58 -2.45; N -1.01 2.28 -2.29; O 2.90 -1.07 -1.47; Si -0.66 -0.04 3.45; O -1.78 -2.82 1.29"}, "highest_top": {"distance_from_the_lowest_site_Å": 8.8, "film's_bonds_changed_since_then": {"made": {"Si–N": 1}}, "neighbours_Å": "N 2.19, O 2.43, Si 2.48", "guest's_Bader_charge_e": 0.22, "cell's_moment_μB": 3.0, "guest's_Hirshfeld_moment_μB": 2.88, "highest_filled_level": {"over_the_film's_valence_edge_eV": 2.39, "share_on_the_guest": 0.63}, "lowest_empty_level": {"over_the_film's_valence_edge_eV": 4.05, "share_on_the_guest": 0.78}, "film's_strain_energy_eV": 2.47, "atoms_within_3.6_Å_of_the_guest_xyz": "N 0.65 0.85 1.91; O -0.84 -1.09 -2.00; Si 2.07 1.22 0.64; O 1.92 2.06 -0.74; O -0.55 2.97 0.91; Si 0.88 2.30 -2.00; O -3.09 -0.03 -0.90; Si 1.18 -0.41 3.07; Si -2.46 -0.64 -2.25; Si -0.04 2.48 2.36; N 3.36 0.09 0.96; O -0.27 1.69 -3.08; O 1.62 -1.91 2.51"}, "hops": [{"top_eV": 2.58, "neighbours_at_the_top_Å": "N 2.15, N 2.29, Si 2.40, Si 2.49, O 2.56", "next_site_eV": 2.25, "neighbours_there_Å": "N 1.97, Si 2.34, N 2.78", "guest_moves_Å": 3.1, "film's_largest_move_Å": 1.6}, {"top_eV": 3.08, "neighbours_at_the_top_Å": "N 2.12, N 2.53, Si 2.57, O 2.73", "next_site_eV": 1.69, "neighbours_there_Å": "N 1.96, O 2.27, Si 2.33", "guest_moves_Å": 2.9, "film's_largest_move_Å": 0.7, "lesser_sites_passed": 2}, {"top_eV": 2.68, "neighbours_at_the_top_Å": "none (the nearest is O at 3.15)", "next_site_eV": 2.04, "neighbours_there_Å": "N 1.93, Si 2.30", "guest_moves_Å": 4.4, "film's_largest_move_Å": 0.9, "lesser_sites_passed": 2}, {"top_eV": 3.21, "neighbours_at_the_top_Å": "N 2.19, O 2.43, Si 2.48", "next_site_eV": 2.01, "neighbours_there_Å": "O 2.02, O 2.07, Si 2.32", "guest_moves_Å": 2.5, "film's_largest_move_Å": 0.7}, {"top_eV": 2.94, "neighbours_at_the_top_Å": "O 2.06, N 2.24, Si 2.37, N 2.61", "next_site_eV": 1.17, "neighbours_there_Å": "N 2.01, O 2.02, Si 2.44, Si 2.48, N 2.54", "guest_moves_Å": 1.8, "film's_largest_move_Å": 1.5}], "film's_bonds_changed_at_the_end": {"broken": {"Si–N": 1, "Si–O": 1}, "made": {"Si–N": 1, "Si–O": 1}}, "lasting_change_in_the_film_eV": 0.0}}, "cell 2": {"search": "11 paths that a learned potential proposed, 575 pulls (155 of them drawing together atoms of the film that had lost a bond) and 16 bands met 235 sites and 62 converged saddles, in 22,415 force calls, of which the last 7,579 gained little or nothing.", "r²SCAN": {"first_site": {"film's_bonds_changed": {"broken": {"Si–N": 3, "Si–O": 1}, "made": {"Si–N": 1, "Si–O": 1}}, "neighbours_Å": "N 1.96, N 2.13, Si 2.42, Si 2.44", "guest's_Bader_charge_e": 0.47, "cell's_moment_μB": 3.0, "guest's_Hirshfeld_moment_μB": 2.53, "highest_filled_level": {"over_the_film's_valence_edge_eV": 1.54, "share_on_the_guest": 0.5}, "lowest_empty_level": {"over_the_film's_valence_edge_eV": 2.7, "share_on_the_guest": 0.76}, "film's_strain_energy_eV": 4.33, "atoms_within_3.6_Å_of_the_guest_xyz": "N 1.43 -1.33 -0.10; N -1.64 1.36 -0.01; Si -1.64 0.80 -1.59; Si 1.49 1.38 1.35; O 0.34 1.52 2.51; Si 2.35 -1.65 -1.53; O 2.61 0.45 2.11; O 1.42 1.09 -2.95; Si -2.85 1.76 1.07; O -2.87 -0.16 -2.05; N 0.32 3.13 -1.61; Si 2.29 -2.60 0.72; O -1.18 1.56 -2.98"}, "highest_top": {"distance_from_the_lowest_site_Å": 9.8, "film's_bonds_changed_since_then": {"broken": {"Si–N": 1, "Si–O": 2}, "made": {"Si–N": 3, "Si–O": 1}}, "neighbours_Å": "O 1.96, N 2.32, O 2.33, Si 2.36, Si 2.79", "guest's_Bader_charge_e": 0.35, "cell's_moment_μB": 3.0, "guest's_Hirshfeld_moment_μB": 2.5, "highest_filled_level": {"over_the_film's_valence_edge_eV": 1.24, "share_on_the_guest": 0.6}, "lowest_empty_level": {"over_the_film's_valence_edge_eV": 2.56, "share_on_the_guest": 0.7}, "film's_strain_energy_eV": 6.26, "atoms_within_3.6_Å_of_the_guest_xyz": "O 0.04 0.76 -1.81; N 0.99 0.66 2.00; O -0.17 2.32 0.16; Si -0.36 -1.65 -1.65; Si -0.43 2.28 -1.51; Si -2.65 -0.04 0.87; Si 1.00 2.29 1.33; N -1.79 -0.42 2.39; O -0.84 -2.88 -0.65; Si -0.34 0.07 3.07; O -3.14 0.34 -0.65; O 0.98 -2.19 -2.49; O -1.50 -1.41 -2.80"}, "hops": [{"top_eV": 2.77, "top_is": "the highest point of a pull or a band, as no saddle converged", "neighbours_at_the_top_Å": "N 1.96, N 2.06, O 2.28, Si 2.37", "next_site_eV": 0.99, "neighbours_there_Å": "N 2.03, N 2.15, N 2.32, Si 2.36", "guest_moves_Å": 2.1, "film's_largest_move_Å": 1.6, "lesser_sites_passed": 4}, {"top_eV": 2.91, "neighbours_at_the_top_Å": "N 2.04, N 2.17, Si 2.35, N 2.35", "next_site_eV": 1.41, "neighbours_there_Å": "N 2.03, O 2.22, O 2.33, Si 2.35", "guest_moves_Å": 2.1, "film's_largest_move_Å": 1.8, "lesser_sites_passed": 1}, {"top_eV": 2.83, "neighbours_at_the_top_Å": "N 1.85, O 2.23, Si 2.47, Si 2.49, O 2.63", "next_site_eV": 1.82, "neighbours_there_Å": "N 1.90, O 2.12, Si 2.38, Si 2.40", "guest_moves_Å": 0.9, "film's_largest_move_Å": 1.7}, {"top_eV": 4.23, "top_is": "the highest point of a pull or a band, as no saddle converged", "neighbours_at_the_top_Å": "N 2.13, N 2.20, O 2.22, Si 2.23, Si 2.39", "next_site_eV": 2.16, "neighbours_there_Å": "N 2.02, O 2.32, Si 2.41, O 2.53, Si 2.73", "guest_moves_Å": 3.7, "film's_largest_move_Å": 1.1, "lesser_sites_passed": 3}, {"top_eV": 4.03, "neighbours_at_the_top_Å": "O 2.09, O 2.27, Si 2.49, Si 2.52, N 2.65, N 2.67", "next_site_eV": 2.71, "neighbours_there_Å": "N 1.97, O 2.14, Si 2.32, O 2.59", "guest_moves_Å": 2.4, "film's_largest_move_Å": 0.8, "lesser_sites_passed": 1}, {"top_eV": 4.43, "neighbours_at_the_top_Å": "O 1.96, N 2.32, O 2.33, Si 2.36, Si 2.79", "next_site_eV": 3.86, "neighbours_there_Å": "O 1.95, N 2.29, Si 2.33, O 2.66", "guest_moves_Å": 3.1, "film's_largest_move_Å": 0.9, "lesser_sites_passed": 2}], "film's_bonds_changed_at_the_end": {"broken": {"Si–N": 1, "Si–O": 2}, "made": {"Si–N": 3, "Si–O": 1}}, "lasting_change_in_the_film_eV": -0.2}}}, "doubts": ["Some of these results are doubtful; see the notes after them."], "notes_on_the_results": {"doubts": ["In cell 1 the single points put the barrier far from the search's own, so an electronic state probably differs.", "At the lowest site in cell 2, the state in PBEsol has a moment of about 1 μB, but the structure was found with 3."]}, "run_times": ["further relaxations at one charge, in r²SCAN at the searches' cutoff, in our DFT code, 2 runs (111 atoms): 173 to 216 s each on one H100.", "a stretch of the search for hops, in r²SCAN at the searches' cutoff, in our DFT code, 4 runs (111 atoms): 897 to 3,737 s each on one H100.", "searches for saddles and their ends with a learned potential, and not DFT, 4 runs (111 atoms): 195 to 233 s each on one shared H100.", "saddles from proposed paths, in r²SCAN at the searches' cutoff, in our DFT code, 2 runs (111 atoms): 666 to 914 s each on one H100.", "bands that could complete a lower chain, in r²SCAN at the searches' cutoff, in our DFT code (111 atoms): 228 s on one H100.", "single points in r²SCAN, with the search for lower states, in our DFT code, 7 runs (110 to 111 atoms): 54 to 955 s each on 8 vCPUs (AMD EPYC 9755).", "single points in r²SCAN, then r²SCAN+rVV10, then PBEsol, with the search for lower states, in our DFT code, 6 runs (111 atoms): 210 to 336 s each on 8 vCPUs (AMD EPYC 9755).", "single points in HSE06, then DD-PBE0, with the search for lower states, in our DFT code, 6 runs (111 atoms): 30 to 64 s each on one H100.", "relaxations of the film with the guest taken out, in r²SCAN at the searches' cutoff, in our DFT code, 2 runs (110 atoms): 233 to 279 s each on 4 vCPUs (AMD EPYC 9755)."]}